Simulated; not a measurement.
{"formula": "SiO2", "space_group": "C2/c", "property": "orbital make-up of the electronic states", "method": {"name": "r²SCAN, with Löwdin's projections of the states", "program": "our DFT code", "known_error": "In our tests on 61 crystals, our DFT code and VASP agreed within 0.05 eV on a centre and 1 point on a share nine times in ten, but another choice of orbitals often changes a share by 10 to 60% of itself, and typically moves a centre by 0.1 eV, or by 0.3 for an early metal's d and 0.7 for a metal's p."}, "notes": ["Our DFT code projects the states on free atoms' orbitals, made orthogonal by Löwdin's method, and our own script averages over energy, so counts and shares are approximate.", "A shell's centre is the mean energy of the middle 80% of its filled states, over all its element's atoms, and its marks are the means around their 10% and 90% points. Its count includes its share of the bonds, so a formally empty shell has one too.", "What a shell has below the lowest energy that is counted, as in the 2s bands of N, O and F, is left out, so its count can be short.", "Energies are from the valence-band top, and states are counted down to −12 eV. A shell may have gaps between its marks, so its centre is a mean and needn't be a level. Weight in a distant band can pull a mark far out, and the centre too.", "The shares of the highest filled and the lowest empty state are means over any states that are degenerate with them. Those within 0.3 eV can differ, since a flatter band nearby can outweigh that state.", "The remaining notes are on the crystal's structure and ground state.", "The gap in r²SCAN is typically 20 to 30% too narrow, by our tests."], "caution": "Some of these results are doubtful; see the notes after them.", "structure": {"cell": {"a": 13.793, "b": 4.868, "c": 8.713, "beta": 128.86}, "sites": [["Si", "4e", 0, 0.0315, 0.25], ["Si", "8f", 0.1666, 0.2519, 0.1536], ["O", "8f", 0.0642, 0.2247, 0.1861], ["O", "8f", 0.1056, 0.161, 0.9317], ["O", "8f", 0.212, 0.4331, 0.6869]], "relaxed_in": "r²SCAN", "starting_structure": "a measured one from the Crystallography Open Database"}, "values": {"filled_shells": {"Si 3p": {"electrons_per_atom": 0.9, "centre_eV": -4.51, "lower_mark_eV": -6.7, "upper_mark_eV": -1.7}, "O 2p": {"electrons_per_atom": 5.2, "centre_eV": -2.64, "lower_mark_eV": -6.6, "upper_mark_eV": -0.4}}, "shares_within_0.3_eV_of_the_valence_band_top_percent": {"O 2p": 98, "the rest": 1}, "shares_within_0.3_eV_of_the_conduction_band_bottom_percent": {"Si 3p": 5, "O 2p": 3, "the rest": 92}, "shares_of_the_highest_filled_state_percent": {"O 2p": 99, "the rest": 1}, "shares_of_the_lowest_empty_state_percent": {"O 2p": 2, "the rest": 98}}, "ground_state": {"method": "r²SCAN", "program": "our DFT code", "energy_above_hull_meV_per_atom": 0, "magnetic_order": "none"}, "notes_on_the_results": {"notes": ["The rest of the states lies in shells that aren't named, such as most elements' outer s, or in no orbital, as between the atoms. At the conduction-band bottom it is so large that the named shells are a poor description."]}, "run_times": {"this_property": ["Our DFT code, r²SCAN single point with density of states (18 atoms, 6×6×6 k-mesh, 13×13×13 k-mesh for the density of states): 56 s on 16 vCPUs (Intel Xeon)."]}}